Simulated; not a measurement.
{"formula": "BaBiPuO6", "space_group": "P-31c", "property": "orbital make-up of the electronic states", "method": {"name": "r²SCAN+U (U = 1 eV on Pu), with Löwdin's projections of the states", "program": "dft", "known_error": "We haven't tested it with a U on an f shell, and without a U another choice of orbitals often changes a share by 10 to 60% of itself, and typically moves a centre by 0.1 eV, or by 0.3 for an early metal's d and 0.7 for a metal's p."}, "notes": ["The DFT code projects the states on free atoms' orbitals, made orthogonal by Löwdin's method, and our own script averages over energy, so counts and shares are approximate.", "A shell's centre is the mean energy of the middle 80% of its filled states, over all its element's atoms, and its marks are the means around their 10% and 90% points. Its count includes its share of the bonds, so a formally empty shell has one too.", "What a shell has below the lowest energy that is counted, as in the 2s bands of N, O and F, is left out, so its count can be short.", "Energies are from the valence-band top, and states are counted down to −12 eV, or −17 for Ba 5p and Bi 6s. A shell may have gaps between its marks, so its centre is a mean and needn't be a level. Weight in a distant band can pull a mark far out, and the centre too.", "The U lowers the filled states of the shell that it acts on and raises the empty ones, so these figures depend on its size.", "In reality the 5f states of Pu are much changed by spin–orbit coupling and by correlation, which are left out, so their figures are only a rough guide.", "The shares of the highest filled and the lowest empty state are means over any states that are degenerate with them. Those within 0.3 eV can differ, since a flatter band nearby can outweigh that state.", "The rest of the states lies in shells that aren't named, such as most elements' outer s, or in no orbital, as between the atoms. Most metals' empty p shells aren't projected on, so their neighbours' counts and shares take in part of that weight.", "The empty d shell of Ba is projected on for the shares, and not for the counts.", "The d shells of Ba and Pu are wide enough to take in part of the neighbours' states, so their weight in the filled states can be too high.", "These states are calculated without spin–orbit coupling, which would split Ba 5p and Bi 6p.", "The remaining notes are on the crystal's structure and ground state.", "With spin–orbit coupling a gap in r²SCAN+U is usually too narrow, so it needn't be nearer the real one than the gap without.", "r²SCAN+U can choose the wrong magnetic order, or give one to a crystal that really has none."], "caution": "The crystal's structure or ground state is in some doubt; see the notes after the results.", "structure": {"cell": {"a": 5.9, "c": 10.84}, "sites": [["Ba", "2b", 0, 0, 0], ["Bi", "2c", "1/3", "2/3", 0.25], ["Pu", "2d", "2/3", "1/3", 0.25], ["O", "12i", 0.0413, 0.3916, 0.6473]], "relaxed_in": "r²SCAN+U (U = 1 eV on Pu)", "starting_structure": "a calculated one from the Alexandria database"}, "values": {"filled_shells": {"Ba 5p": {"electrons_per_atom": 5.9, "centre_eV": -10.37, "lower_mark_eV": -10.5, "upper_mark_eV": -9.7}, "Bi 6s": {"electrons_per_atom": 1.8, "centre_eV": -7.14, "lower_mark_eV": -10.0, "upper_mark_eV": -0.2}, "Bi 6p": {"electrons_per_atom": 1.2, "centre_eV": -3.35, "lower_mark_eV": -4.1, "upper_mark_eV": -1.3}, "Pu 6d": {"electrons_per_atom": 1.6, "centre_eV": -3.18, "lower_mark_eV": -5.6, "upper_mark_eV": -1.7}, "Pu 5f": {"electrons_per_atom": 4.7, "centre_eV": -1.67, "lower_mark_eV": -2.9, "upper_mark_eV": -0.5}, "O 2p": {"electrons_per_atom": 4.7, "centre_eV": -1.93, "lower_mark_eV": -3.8, "upper_mark_eV": -0.5}}, "shares_within_0.3_eV_of_the_valence_band_top_percent": {"O 2p": 65, "Bi 6s": 14, "Pu 5f": 10, "Pu 6d": 2, "Ba 5d": 2, "the rest": 6}, "shares_within_0.3_eV_of_the_conduction_band_bottom_percent": {"Pu 5f": 77, "O 2p": 18, "Bi 6p": 2, "Ba 5d": 1, "the rest": 2}, "shares_of_the_highest_filled_state_percent": {"O 2p": 72, "Bi 6s": 13, "Pu 5f": 5, "Pu 6d": 2, "the rest": 8}, "shares_of_the_lowest_empty_state_percent": {"Pu 5f": 79, "O 2p": 15, "Bi 6p": 3, "Ba 5d": 1, "the rest": 2}}, "ground_state": {"method": "r²SCAN+U", "program": "dft", "energy_above_hull_meV_per_atom": 116, "magnetic_order": "antiferromagnetic"}, "notes_on_the_results": {"notes": ["The highest energy at which Ba 5p holds most of the states is −10.24 eV, and the next band begins 1.35 eV above that.", "The remaining notes are on the crystal's structure and ground state.", "The ground state's moments on plutonium are the spins alone, without the orbital moments that spin–orbit coupling brings. The real moments on plutonium, and their order, may be quite different, or they may vanish.", "The electrons with a U may settle in several states, and this is the lowest that a search found in this cell.", "The ground state's band edges weren't searched for again with spin–orbit coupling, so its gap with that may be too wide."]}, "run_times": {"this_property": ["r²SCAN+U single point with density of states, 2 runs (36 atoms, 45 k-points, 300-point k-mesh for the density of states, spin-polarised): 2.9 to 3.3 min each on 16 vCPUs (AMD EPYC).", "Of these, the runs added for the analysis of the shells (methods run: r²SCAN+U) used 46 vCPU-minutes.", "Of these, the runs added for the analysis of the band edges (methods run: r²SCAN+U) used 53 vCPU-minutes.", "A calculation may also rest on runs that weren't added for it."]}}